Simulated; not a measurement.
{"formula": "Sc3ZrFe", "space_group": "Pnma", "property": "magnetic ground state among collinear orders", "method": {"name": "r²SCAN", "program": "dft", "known_error": "On metals of V to Ni other than oxides and halides in our tests, it told rightly whether a magnet has a net moment or is an antiferromagnet in 82 of 96, made strong magnets' net moments 14% too large on average, and gave moments to 13 of 22 that have no magnetic order. Its competing phases and elements may have used any of our builds. Put on one zero, their energies agreed within 0.13 meV per atom in nine of ten, but about one magnetic run in fifty ended in another state."}, "notes": ["The moments are spins alone, and a site's is that within a sphere whose radius is about 0.4 of its atom's shortest bond.", "A label such as Sc2 counts that element's sites, in the structure's order.", "r²SCAN puts the magnetic metals Cr, Fe and Co too low in energy beside many of their compounds, so one that has been made can seem unstable, most of all where that element is among its competing phases.", "Plain r²SCAN's moments in the antiferromagnetic metals that we tested were about right where the measured ones are large, but 1 to 2 μB too high where those are about 2 μB or less. Plain r²SCAN also gives moments, small or large, to many metals that have no magnetic order."], "caution": "Some of these results are doubtful; see the notes after them.", "values": {"magnetic_order": "antiferromagnetic", "kind_of_order_is_decided_in_this_method": true, "net_moment_μB_per_formula_unit": 0.0, "site_moments_μB": {"Sc2": [0.15, -0.15], "Fe": [1.19, -1.19]}, "list_of_orders": [{"order": "the ground state's order (spins opposed in all of the Fe–Fe pairs at 4.54 Å and none at 4.93 Å)", "energy_meV_per_magnetic_atom": -13.4}, {"order": "spins opposed in half of the Fe–Fe pairs at 4.54 Å and half at 4.93 Å", "energy_meV_per_magnetic_atom": -9.0}, {"order": "spins opposed in half of the Fe–Fe pairs at 4.54 Å and all at 4.93 Å", "energy_meV_per_magnetic_atom": -8.4}, {"order": "spins opposed in all of the Fe–Fe pairs at 4.54 Å and half at 4.93 Å", "energy_meV_per_magnetic_atom": -5.3}, {"order": "parallel spins on Fe", "energy_meV_per_magnetic_atom": 0}]}, "structure": {"cell": {"a": 5.762, "b": 9.071, "c": 8.026}, "sites": [["Sc", "4c", 0.2086, 0.25, 0.0388], ["Sc", "8d", 0.1191, 0.0297, 0.3345], ["Zr", "4c", 0.2321, 0.25, 0.6379], ["Fe", "4a", 0, 0, 0]], "relaxed_in": "r²SCAN", "starting_structure": "a calculated one from the Alexandria database"}, "ground_state": {"method": "r²SCAN", "program": "dft", "energy_above_hull_meV_per_atom": 169}, "notes_on_the_results": {"notes": ["By their coarse meshes of k-points, the list's energies can be several meV off.", "Spins are opposed in all of the Fe–Fe pairs at 4.54 Å and in none at 4.94 Å. The spins form alternating (010) layers, 4.5 Å apart.", "This is the lowest state found from 20 collinear starts. The list's distances and energies, per Fe, are from rougher runs with fewer k-points, on the structure relaxed from parallel spins. With the two compared states relaxed and with the full k-points, this state lies 15.5 meV per Fe below the state whose large Fe spins are parallel. The list leaves out further states, from −5.3 up."]}}